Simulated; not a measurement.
{"formula": "YSi3N5", "space_group": "P2_12_12_1", "property": "doping limits", "method": {"name": "r²SCAN supercells of the charged native defects, at one k-point, corrected for their size, and set against HSE06's band edges", "program": "VASP 6.6.1, with our DFT code for the band edges and the permittivity, and pydefect 0.10.1 for the correction", "known_error": "Where two crystals' limits differed by 0.75 eV or more, the one with the lower value had reached the higher measured carrier density in 26 of 26 p-type pairs, mostly against three oxides, and 36 of 47 n-type ones, and in wide gaps the limits can be too hopeful by 0.7 eV or more."}, "notes": ["The limits are from vacancies of Y, Si and N; interstitial Y, Si and N; the antisites N on Y, N on Si, Y on N, Si on N, Si on Y and Y on Si. Of the sites of N, only three were calculated. Net charges are in brackets, with any spin. With its electrons paired, each is taken at its usual charges, or, if it has none, at growing charges of both signs, up to one that is too great for it, and beyond 4 only as far as its ions' full charges lead. Unpaired electrons are tried where one of those states has a level for them. A listed state needn't be the defect's stable one anywhere in the gap, and at a high charge may include carriers that the host traps beside it. The supercell has 72 atoms, and its images lie 9.1 Å apart. There, at one mean-value k-point, away from Γ, VASP relaxed 186 defect structures with PBEsol, and then, with r²SCAN, each defect's best at each charge that it held. A relaxation stops, often at its first step in the second functional, once it is predicted to gain under 4 meV more in the first or 8 meV in the second, and that gain is counted. One that runs out of steps may have up to 50 meV left. The size correction (after Kumagai and Oba) uses a static permittivity of 12.4 to 17.3 by axis.", "A limit is the Fermi level at which the first of these native defects costs nothing, and says nothing of whether a dopant dissolves or is shallow.", "The remaining notes are on the crystal's structure and ground state.", "The gap in r²SCAN is typically 20 to 30% too narrow, by our tests."], "caution": "Some of these results are doubtful; see the notes after them.", "structure": {"cell": {"a": 4.715, "b": 7.74, "c": 11.158}, "sites": [["Y", "4a", 0.0034, 0.0536, 0.3201], ["Si", "4a", 0.0039, 0.7914, 0.5824], ["Si", "4a", 0.0318, 0.6626, 0.8354], ["Si", "4a", 0.0412, 0.9634, 0.0399], ["N", "4a", 0.0782, 0.8431, 0.9163], ["N", "4a", 0.1812, 0.8819, 0.1693], ["N", "4a", 0.183, 0.7045, 0.6994], ["N", "4a", 0.2048, 0.4782, 0.9002], ["N", "4a", 0.2275, 0.1452, 0.9839]], "relaxed_in": "r²SCAN", "starting_structure": "a guess, made by putting other elements into another crystal's structure, and relaxing or resizing it with learned potentials"}, "values": {"host_band_gap_eV": 5.14, "p_type_limit_above_valence_band_eV": 0.85, "n_type_limit_below_conduction_band_eV": 0.97, "growth_for_these_limits": "the best for each doping"}, "ground_state": {"method": "r²SCAN", "program": "our DFT code", "energy_above_hull_meV_per_atom": 31, "magnetic_order": "none"}, "notes_on_the_results": {"notes": ["Aligned by the mean electrostatic potential, HSE06's valence-band top lies 0.61 eV below r²SCAN's, and its conduction-band bottom 0.21 eV above r²SCAN's, whose gap is 4.33 eV with the supercell's settings. The chemical potentials are bounded by the crystal's competing phases, calculated in our DFT code with r²SCAN at 0 K, and by N₂ at 1000 K and 1 bar, with free energies from CODATA and the NIST-JANAF tables. Any lower form of its own formula is ignored. These energies put the crystal 31 meV per atom above its competing phases of other formulas, so it is taken as level with them, which narrows the chemical potentials' range or fixes them.", "p-type limit: 0.85 eV, counted from the valence-band top into the gap. With the Fermi level there, the N vacancy (3+) costs nothing. This is with chemical potentials, counted from the elements at 0 K, of −3.21 eV for Y, −1.62 eV for Si and −1.03 eV for N, in equilibrium with N₂ gas at 1000 K and 1 bar, solid Si₃N₄ from the Materials Project and solid Y₃Si₆N₁₁ from the Materials Project.", "In that growth, with the Fermi level at the valence-band top, the formation energies, in the order in which the donors would pin it, are −2.54 eV for the N vacancy (3+), −3.23 eV for interstitial Si (4+), −4.42 eV for Y on N (6+), −3.11 eV for Y on N (5+, spin 1/2), −0.93 eV for the N vacancy (2+, spin 1/2), −1.23 eV for interstitial Y (3+), −1.14 eV for interstitial Si (3+, spin 1/2), −1.76 eV for Si on N (5+), −2.44 eV for Si on N (7+), −1.64 eV for Si on N (6+, spin 1/2), −0.91 eV for Si on N (4+, spin 1/2), −0.14 eV for the N vacancy (+), −0.16 eV for Y on N (4+), 0.42 eV for Si on N (3+), 0.61 eV for interstitial N (3+), 1.08 eV for interstitial N (2+, spin 1/2), 1.70 eV for Y on N (3+, spin 1/2), 1.42 eV for Si on Y (2+, spin 1/2), 1.49 eV for interstitial Y (2+, spin 1/2), 3.64 eV for N on Si (3+), 2.68 eV for Si on N (2+, spin 1/2), 7.21 eV for N on Y (4+), 5.47 eV for N on Y (3+, spin 1/2), 3.82 eV for Y on N (2+), 2.16 eV for Si on Y (+), 2.33 eV for interstitial N (+), 5.16 eV for N on Si (2+, spin 1/2), 5.94 eV for N on Y (2+, spin 1), 4.38 eV for Si on N (+), 4.84 eV for N on Si (+), 6.45 eV for Y on N (+, spin 1/2) and 6.47 eV for N on Y (+, spin 1/2). Where a defect costs more at a greater charge, by these energies it never takes that charge with the Fermi level in the gap. Around the N vacancy (3+), one Si atom nearby moves 1.0 Å away from the site, and then has 4 N at 1.63 to 1.93 Å.", "n-type limit: 0.97 eV, counted from the conduction-band bottom into the gap. With the Fermi level there, the Y vacancy (3−) costs nothing. This is with chemical potentials, counted from the elements at 0 K, of −1.99 eV for Y, 0.00 eV for Si and −2.24 eV for N, in equilibrium with elemental Si, solid Si₃N₄ from the Materials Project and solid Y₃Si₆N₁₁ from the Materials Project.", "In that growth, with the Fermi level at the conduction-band bottom, the formation energies, in the order in which the acceptors would pin it, are −2.91 eV for the Y vacancy (3−), −2.62 eV for the Si vacancy (4−), −1.28 eV for interstitial N (3−), −2.28 eV for N on Y (6−), −0.59 eV for the N vacancy (3−), −0.54 eV for N on Y (5−, spin 1/2), −0.12 eV for the N vacancy (2−, spin 1/2), −0.17 eV for the Si vacancy (3−, spin 1/2), 0.04 eV for Y on Si (2−, spin 1/2), 0.56 eV for N on Si (7−), 0.50 eV for Si on N (3−), 0.84 eV for N on Si (5−), 0.34 eV for the Y vacancy (2−, spin 1/2), 1.12 eV for N on Y (4−), 1.31 eV for interstitial N (2−, spin 1/2), 2.71 eV for N on Si (4−, spin 1/2), 0.78 eV for the N vacancy (−), 2.39 eV for N on Y (3−, spin 1/2), 1.70 eV for Si on N (2−, spin 1/2), 0.85 eV for Y on Si (−), 3.18 eV for N on Si (3−), 4.60 eV for Y on N (4−), 4.82 eV for Y on N (3−, spin 1/2), 2.11 eV for Si on N (−), 4.26 eV for N on Si (2−, spin 1/2), 4.88 eV for N on Y (2−), 6.00 eV for Y on N (2−), 3.04 eV for interstitial N (−), 6.26 eV for N on Si (−), 6.94 eV for Y on N (−, spin 1/2) and 7.20 eV for N on Y (−, spin 1/2). Around the Y vacancy (3−), its 6 nearest N (at first 2.30 to 2.74 Å away) move by 0.1 to 0.5 Å outwards.", "HSE06 often falls short in a gap this wide. DD-RSH-CAM, a hybrid whose exact exchange follows the crystal's screening in r²SCAN, puts the band edges 5.9 eV apart, by our DFT code and without spin–orbit coupling. With its edges in place of HSE06's, the same defects would give a p-type limit of 1.25 eV and an n-type limit of 1.32 eV. In our tests on four oxides and nitrides, published n-type limits lay within about 0.2 eV of DD-RSH-CAM's, and three p-type ones between the two hybrids'.", "N on Si (6−) is left out, since it doesn't hold that charge here, and gives electrons to the conduction band or to distant atoms. Whether a defect holds a charge was tested only in PBEsol or r²SCAN, so a state that is left out might be held with the Fermi level between r²SCAN's band edge and HSE06's. A hole or an electron in a wide orbital that is made of a band's own states is taken to move with that band's edge from r²SCAN to HSE06. The formation energies above include that change, which is 1.22 eV for N on Y (4+)."]}, "run_times": {"this_property": ["Our DFT code, r²SCAN single point (36 atoms, 30 k-points): 22 s on 4 vCPUs (AMD EPYC).", "Our DFT code, HSE06 single point with band energies (36 atoms, 18 k-points, bands at 6 k-points): 3.4 min on 16 vCPUs (AMD EPYC).", "Our DFT code, r²SCAN single point with band energies (36 atoms, 72 k-points, bands at 4 k-points): 16 s on 16 vCPUs (AMD EPYC).", "Our DFT code, r²SCAN DFPT Γ-point phonons, permittivity and Born charges with their ground state (36 atoms, 30 k-points, further k-points of its own for the field's response): 2.4 min on 16 vCPUs (AMD EPYC).", "pydefect, finite-size charge corrections, 251 runs: 2 to 4 s each on 4 vCPUs, summing to 10 min.", "Our DFT code, r²SCAN DFPT permittivity and Born charges with their ground state (36 atoms, 30 k-points, further k-points of its own for the field's response): 28 s on 16 vCPUs (AMD EPYC).", "Our DFT code, RPA@r²SCAN dielectric matrix at one q-point with its ground state (36 atoms, 2 k-points, 1,699 empty bands, 150 eV screening cutoff): 54 s on 16 vCPUs (AMD EPYC).", "Our DFT code, DD-RSH-CAM single point (36 atoms, 18 k-points): 1.7 min on 16 vCPUs (AMD EPYC).", "Our DFT code, DD-RSH-CAM's screened stand-in single point with band energies (36 atoms, 18 k-points, bands at 6 k-points): 3.8 min on 16 vCPUs (AMD EPYC).", "Its runs, timed or not, include those on the perfect crystal, and any on an element, but not those behind its hull of competing phases."]}}